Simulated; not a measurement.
{"formula": "La2Cu3Zn5", "space_group": "P-4m2", "property": "relaxed structure and formation energy", "method": {"name": "r²SCAN", "program": "our DFT code", "known_error": "On alloys and other crystals with few anions or none in our tests, it missed measured formation enthalpies by 0.05 eV per atom and volumes by 1.5% on average. Its competing phases and elements may have used any of our builds. Put on one zero, their energies agreed within 0.13 meV per atom in nine of ten, but about one magnetic run in fifty ended in another state."}, "notes": ["The hull is built from a list of measured and predicted phases of these elements, in the same method. Most of those were relaxed by a learned potential and then loosely by DFT, which in a few left the potential's cell as it was.", "In our tests the cohesive energies of 22 transition metals missed by 0.4 eV per atom on average, and a compound carries its elements' errors in proportion.", "The states at the Fermi level are averaged over about 0.1 eV.", "A label such as Cu1 counts that element's sites, in the structure's order.", "The formation energy is relative to double hcp La, fcc Cu and hcp Zn.", "Our list of phases has no other structure of this formula, so none was compared."], "values": {"formation_energy_eV_per_atom": -0.26, "energy_above_hull_meV_per_atom": 60, "cohesive_energy_eV_per_atom": 2.95, "band_gap_eV": 0.0, "states_at_fermi_level_per_eV_per_atom": 0.7, "unenhanced_sommerfeld_coefficient_mJ_per_K2_per_mol_of_atoms": 1.64, "density_g_per_cm3": 7.15, "volume_Å3_per_atom": 18.47, "magnetic_order": "none", "dimensions_of_bonding": 3, "is_polar": false, "nearest_neighbours_Å": {"Cu–Cu": 2.45, "Cu–Zn": 2.45, "Zn–Zn": 2.55, "La–Cu": 3.22}, "neighbours": {"La": "6 Cu (2 at 3.22 and 4 at 3.30 Å) and 10 Zn (2 at 3.22, 4 at 3.29 and 4 at 3.35 Å)", "Cu1": "4 Cu at 2.45 Å, 4 Zn at 3.06 Å and 4 La at 3.22 Å", "Cu2": "3 Zn at 2.45 Å, 2 Cu at 2.45 Å and 4 La at 3.30 Å", "Zn1": "4 Cu at 2.45 Å and 4 La at 3.22 Å [4 more Cu at 3.06 Å]", "Zn2 and Zn3": "8 Zn (4 at 2.55 and 4 at 3.06 Å) and 4 La at 3.35 Å [distorted cuboctahedron]", "Zn4": "1 Cu at 2.45 Å, 4 Zn at 2.55 Å and 4 La at 3.29 Å"}, "lowest_mixture_of_other_formulas": [{"formula": "LaCu2Zn3", "space_group": "P6/mmm", "share_of_atoms": 0.8, "formation_energy_eV_per_atom": -0.313, "structure_is_by_analogy": true}, {"formula": "LaZn2", "space_group": "Imma", "share_of_atoms": 0.15, "formation_energy_eV_per_atom": -0.4, "structure_is_from": "the Materials Project"}, {"formula": "LaCu2", "space_group": "P6/mmm", "share_of_atoms": 0.05, "formation_energy_eV_per_atom": -0.195, "structure_is_from": "the Materials Project"}], "energy_above_that_mixture_meV_per_atom": 60}, "structure": {"cell": {"a": 4.322, "c": 9.886}, "sites": [["La", "2g", 0, 0.5, 0.2411], ["Cu", "1a", 0, 0, 0], ["Cu", "2g", 0, 0.5, 0.8839], ["Zn", "1b", 0.5, 0.5, 0], ["Zn", "1c", 0.5, 0.5, 0.5], ["Zn", "1d", 0, 0, 0.5], ["Zn", "2g", 0, 0.5, 0.6364]], "relaxed_in": "r²SCAN", "before_relaxation": {"source": "a calculated one from the Alexandria database", "space_group": "P-4m2", "cell": {"a": 4.153, "c": 10.998}, "sites": [["La", "2g", 0, 0.5, 0.2358], ["Cu", "1a", 0, 0, 0], ["Cu", "2g", 0, 0.5, 0.8707], ["Zn", "1b", 0.5, 0.5, 0], ["Zn", "1c", 0.5, 0.5, 0.5], ["Zn", "1d", 0, 0, 0.5], ["Zn", "2g", 0, 0.5, 0.6425]]}}, "repeats": [{"of": "relaxation and ground state", "report": ["VASP relaxed La₂Cu₃Zn₅ again in r²SCAN, from our DFT code's structure but with its own starting spins, with VASP's own PAW files and energies of the elements. Our DFT code's values are in brackets.", "It has space group P-4m2, with a = 4.278 Å (4.322 Å), c = 10.145 Å (9.886 Å), and no atom shifted by more than 0.040 Å within the cell.", "Formation energy: −0.263 eV per atom (−0.260).", "Volume: 18.57 Å³ per atom (18.47).", "Gap: 0.00 eV (0.00)."], "run_times": {"this_calculation": ["The learned potential PET-OMat, finite-difference Hessian to precondition DFT's relaxation, 3 runs (10 atoms): 8 to 12 s each on 4 vCPUs, summing to 30 s."]}}], "notes_on_the_results": {"notes": ["DFT reaches this structure both by itself and after a learned potential has taken the relaxation's first steps. No distortion of lower symmetry was looked for, except any that an order of spins or orbitals brings, so the crystal may be unstable against one.", "No lower state came from starting with parallel or opposed spins."]}, "run_times": {"relaxation_and_ground_state": ["The learned potential PET-MAD, first guess at the structure, which DFT may not use (10 atoms): 10 s on 4 vCPUs (Intel Xeon).", "Our DFT code, r²SCAN single point, 16 runs (10 atoms): from 22 s (196 k-points, light settings) to 89 s (192 k-points, spin-polarised, light settings) on 4 vCPUs (Intel Xeon), summing to 12 min.", "Our DFT code, r²SCAN single point, 8 runs (20 atoms, spin-polarised, light settings): from 19 s (98 k-points) to 78 s (96 k-points) on 16 vCPUs, summing to 5.9 min.", "Our DFT code, r²SCAN relaxation, 3 runs (10 atoms): from 35 s (100 k-points, 6 steps) to 2.0 min (196 k-points, 9 steps) on 4 vCPUs (Intel Xeon), summing to 3.9 min.", "Our DFT code, r²SCAN relaxation (10 atoms, 486 k-points, 6 steps): 12 s on 16 vCPUs (AMD EPYC).", "Our DFT code, r²SCAN single point with band energies (10 atoms, 256 k-points, bands at 126 k-points): 28 s on 16 vCPUs (Intel Xeon).", "Together these used 2.8 vCPU-hours."]}}